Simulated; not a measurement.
{"formula": "NaGaSiO4", "space_group": "P6_3", "property": "electric field gradients and quadrupole couplings", "method": {"name": "r²SCAN", "program": "dft", "known_error": "In our tests on 74 crystals, 83 quadrupole couplings of various elements lay typically 10% from the measured ones, and within 25% four times in five, though small ones can be far off."}, "notes": ["The gradients are for atoms at rest. Vzz is the tensor's principal value of largest size. A coupling is the size of eQVzz/h, for the isotope's tabulated quadrupole moment Q (Stone, IAEA, INDC(NDS)-0833, 2021). A site's number counts its element's sites in the structure's order.", "The remaining notes are on the crystal's structure and ground state.", "The gap in r²SCAN is typically 20 to 30% too narrow, by our tests."], "values": {"sites": {"Na1": {"Vzz_1e21_V_per_m2": -0.34, "asymmetry": 0.0, "isotope": "23Na", "quadrupole_coupling_size_MHz": 0.864, "highest_NQR_line_MHz": 0.432}, "Na2": {"Vzz_1e21_V_per_m2": -0.65, "asymmetry": 0.0, "isotope": "23Na", "quadrupole_coupling_size_MHz": 1.64, "highest_NQR_line_MHz": 0.822}, "Na3": {"Vzz_1e21_V_per_m2": 1.34, "asymmetry": 0.0, "isotope": "23Na", "quadrupole_coupling_size_MHz": 3.37, "highest_NQR_line_MHz": 1.69}, "Ga": {"Vzz_1e21_V_per_m2": -1.34, "asymmetry": 0.28, "Vzz_axis": "at 46° to its shortest bond (to O)", "isotope": "69Ga", "quadrupole_coupling_size_MHz": 5.53, "highest_NQR_line_MHz": 2.8}, "Si": {"Vzz_1e21_V_per_m2": 0.39, "asymmetry": 0.38}, "O1": {"Vzz_1e21_V_per_m2": 7.69, "asymmetry": 0.53, "isotope": "17O", "quadrupole_coupling_size_MHz": 4.76, "highest_NQR_line_MHz": 1.36}, "O2": {"Vzz_1e21_V_per_m2": 7.4, "asymmetry": 0.63, "isotope": "17O", "quadrupole_coupling_size_MHz": 4.58, "highest_NQR_line_MHz": 1.29}, "O3": {"Vzz_1e21_V_per_m2": 7.46, "asymmetry": 0.38, "isotope": "17O", "quadrupole_coupling_size_MHz": 4.62, "highest_NQR_line_MHz": 1.35}, "O4": {"Vzz_1e21_V_per_m2": 7.22, "asymmetry": 0.72, "isotope": "17O", "quadrupole_coupling_size_MHz": 4.47, "highest_NQR_line_MHz": 1.24}}}, "structure": {"cell": {"a": 8.723, "c": 8.241}, "sites": [["Na", "2a", 0, 0, 0], ["Na", "2b", "1/3", "2/3", 0.0095], ["Na", "2b", "1/3", "2/3", 0.5866], ["Ga", "6c", 0.0288, 0.343, 0.3234], ["Si", "6c", 0.0257, 0.342, 0.7085], ["O", "6c", 0.0881, 0.5345, 0.7914], ["O", "6c", 0.1048, 0.2376, 0.8111], ["O", "6c", 0.1171, 0.3811, 0.5296], ["O", "6c", 0.1885, 0.7785, 0.1921]], "relaxed_in": "r²SCAN", "starting_structure": "a calculated one from the Materials Project"}, "ground_state": {"method": "r²SCAN", "program": "dft", "energy_above_hull_meV_per_atom": 0, "magnetic_order": "none"}, "notes_on_the_results": {"notes": ["By Löwdin's projections, Ga's p orbital along the axis of Vzz holds 0.42 electrons, and the two across it 0.41 each on average. These counts move charge from anions to cations, so they compare only between sites with like neighbours, and to about 0.03 electron. In our tests an imbalance of under 0.2 electron followed the gradient poorly."]}, "run_times": {"this_property": ["r²SCAN single point with electric field gradients (42 atoms, 5×5×5 k-mesh): 14 s on 16 vCPUs (AMD EPYC).", "r²SCAN single point (42 atoms, 5×5×5 k-mesh): 27 s on 16 vCPUs (AMD EPYC).", "Together these used 11 vCPU-minutes."]}}